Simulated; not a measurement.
{"series": "Ions by the loss of Et from InEtₙ, in the gas", "what_changes": "the number of Et ligands, n", "about": "These values are gathered from the members' own records, and the series may have further members that aren't given here. A pair of members is compared in the methods that have both. The methods disagree on it if two put it in opposite orders, each by more than any stated margin, and it's otherwise too close to tell if one is within that margin. Signs are counted likewise. A percentage is null where the mean size is within the margin. Agreement between methods doesn't show that they're right.", "quantities": [{"quantity": "the threshold at 0 K of dissociative attachment, with the electron on what is lost, in eV", "methods_and_checks": ["A threshold is the least energy that an electron has to bring for the parts at rest, with no barrier or resonance calculated, and a negative one means that the step gives out energy. Single points in PySCF, in a triple-zeta basis with diffuse functions (quadruple zeta for CCSD(T)), on ωB97X-D3(BJ) structures, with a shared spin–orbit shift and, unless the value is vertical, zero-point energy. A member may never have been made. Each ion has the lowest form that any start reached. Other isomers weren't searched for, and may lie lower. Thresholds of attachment aren't checked against measurements."], "members": [{"member": "e⁻ + InEt → In + C2H5⁻", "ωB97M-V": 2.17, "PBE0-D3(BJ)": 2.24, "r²SCAN-D4": 2.16, "B2GP-PLYP-D3(BJ)": 2.28, "CCSD(T)": 2.18}, {"member": "e⁻ + InEt2 → InEt + C2H5⁻", "ωB97M-V": 1.17, "PBE0-D3(BJ)": 1.31, "r²SCAN-D4": 1.33, "B2GP-PLYP-D3(BJ)": 1.18, "CCSD(T)": 1.11}, {"member": "e⁻ + InEt3 → InEt2 + C2H5⁻", "ωB97M-V": 2.71, "PBE0-D3(BJ)": 2.69, "r²SCAN-D4": 2.56, "B2GP-PLYP-D3(BJ)": 2.73, "CCSD(T)": 2.7}], "agreement": {"margin": 0.05, "all methods": {"on_each_member's_sign": {"agree": 3, "disagree": 0}, "on_each_pair's_order": {"agree": 3, "disagree": 0}}, "PBE0-D3(BJ) against ωB97M-V": {"on_each_member's_sign": {"agree": 3, "disagree": 0}, "on_each_pair's_order": {"agree": 3, "disagree": 0}, "mean_difference": 0.0633, "mean_absolute_difference_as_percent_of_the_mean_size": 3.8, "mean_absolute_difference_in_changes_between_members_as_percent_of_their_mean_size": 10.4}, "r²SCAN-D4 against ωB97M-V": {"on_each_member's_sign": {"agree": 3, "disagree": 0}, "on_each_pair's_order": {"agree": 3, "disagree": 0}, "mean_difference": 0.0, "mean_absolute_difference_as_percent_of_the_mean_size": 5.3, "mean_absolute_difference_in_changes_between_members_as_percent_of_their_mean_size": 20.1}, "B2GP-PLYP-D3(BJ) against ωB97M-V": {"on_each_member's_sign": {"agree": 3, "disagree": 0}, "on_each_pair's_order": {"agree": 3, "disagree": 0}, "mean_difference": 0.0467, "mean_absolute_difference_as_percent_of_the_mean_size": 2.3, "mean_absolute_difference_in_changes_between_members_as_percent_of_their_mean_size": 6.5}, "CCSD(T) against ωB97M-V": {"on_each_member's_sign": {"agree": 3, "disagree": 0}, "on_each_pair's_order": {"agree": 3, "disagree": 0}, "mean_difference": -0.02, "mean_absolute_difference_as_percent_of_the_mean_size": 1.3, "mean_absolute_difference_in_changes_between_members_as_percent_of_their_mean_size": 4.5}}}, {"quantity": "the threshold at 0 K of dissociative ionisation, in eV", "methods_and_checks": ["A threshold is the least energy that an electron has to bring for the parts at rest, with no barrier or resonance calculated, and a negative one means that the step gives out energy. Single points in PySCF, in a triple-zeta basis with diffuse functions (quadruple zeta for CCSD(T)), on ωB97X-D3(BJ) structures, with a shared spin–orbit shift and, unless the value is vertical, zero-point energy. A member may never have been made. Each ion has the lowest form that any start reached. Other isomers weren't searched for, and may lie lower. The check that follows covers only the members that are marked as within it. On 16 measured thresholds of dissociative ionisation (of halomethanes, three hydrides and three carbonyls), ωB97M-V is off by a mean of 0.25 eV (2.1%), which passes the limit of 3% that was set beforehand, as do its trends."], "members": [{"member": "e⁻ + InEt → In⁺ + C2H5 + 2 e⁻", "ωB97M-V": 7.69, "PBE0-D3(BJ)": 7.67, "r²SCAN-D4": 7.63, "B2GP-PLYP-D3(BJ)": 7.67, "CCSD(T)": 7.71}, {"member": "e⁻ + InEt2 → InEt⁺ + C2H5 + 2 e⁻", "ωB97M-V": 7.88, "PBE0-D3(BJ)": 7.75, "r²SCAN-D4": 7.67, "B2GP-PLYP-D3(BJ)": 7.72, "CCSD(T)": 7.89}, {"member": "e⁻ + InEt3 → InEt2⁺ + C2H5 + 2 e⁻", "ωB97M-V": 8.15, "PBE0-D3(BJ)": 7.95, "r²SCAN-D4": 7.85, "B2GP-PLYP-D3(BJ)": 8.01, "CCSD(T)": 8.18}], "agreement": {"margin": 0.05, "all methods": {"on_each_member's_sign": {"agree": 3, "disagree": 0}, "on_each_pair's_order": {"agree": 2, "disagree": 0, "too_close_to_tell": 1}}, "PBE0-D3(BJ) against ωB97M-V": {"on_each_member's_sign": {"agree": 3, "disagree": 0}, "on_each_pair's_order": {"agree": 3, "disagree": 0}, "mean_difference": -0.117, "mean_absolute_difference_as_percent_of_the_mean_size": 1.5, "mean_absolute_difference_in_changes_between_members_as_percent_of_their_mean_size": 39.1}, "r²SCAN-D4 against ωB97M-V": {"on_each_member's_sign": {"agree": 3, "disagree": 0}, "on_each_pair's_order": {"agree": 2, "disagree": 0, "too_close_to_tell": 1}, "mean_difference": -0.19, "mean_absolute_difference_as_percent_of_the_mean_size": 2.4, "mean_absolute_difference_in_changes_between_members_as_percent_of_their_mean_size": 52.2}, "B2GP-PLYP-D3(BJ) against ωB97M-V": {"on_each_member's_sign": {"agree": 3, "disagree": 0}, "on_each_pair's_order": {"agree": 2, "disagree": 0, "too_close_to_tell": 1}, "mean_difference": -0.107, "mean_absolute_difference_as_percent_of_the_mean_size": 1.3, "mean_absolute_difference_in_changes_between_members_as_percent_of_their_mean_size": 30.4}, "CCSD(T) against ωB97M-V": {"on_each_member's_sign": {"agree": 3, "disagree": 0}, "on_each_pair's_order": {"agree": 3, "disagree": 0}, "mean_difference": 0.02, "mean_absolute_difference_as_percent_of_the_mean_size": 0.3, "mean_absolute_difference_in_changes_between_members_as_percent_of_their_mean_size": 4.3}}}, {"quantity": "the threshold at 0 K of dissociative attachment, with the electron on what remains, in eV", "methods_and_checks": ["A threshold is the least energy that an electron has to bring for the parts at rest, with no barrier or resonance calculated, and a negative one means that the step gives out energy. Single points in PySCF, in a triple-zeta basis with diffuse functions (quadruple zeta for CCSD(T)), on ωB97X-D3(BJ) structures, with a shared spin–orbit shift and, unless the value is vertical, zero-point energy. A member may never have been made. Each ion has the lowest form that any start reached. Other isomers weren't searched for, and may lie lower. Thresholds of attachment aren't checked against measurements."], "members": [{"member": "e⁻ + InEt → In⁻ + C2H5", "note": "One determinant may give only part of the spin–orbit lowering of the free In⁻, so thresholds that produce it may be too high.", "ωB97M-V": 1.69, "PBE0-D3(BJ)": 1.48, "r²SCAN-D4": 1.27, "B2GP-PLYP-D3(BJ)": 1.7, "CCSD(T)": 1.65}, {"member": "e⁻ + InEt2 → InEt⁻ + C2H5", "ωB97M-V": 0.76, "PBE0-D3(BJ)": 0.64, "r²SCAN-D4": 0.52, "B2GP-PLYP-D3(BJ)": 0.67, "CCSD(T)": 0.68}, {"member": "e⁻ + InEt3 → InEt2⁻ + C2H5", "ωB97M-V": 1.19, "PBE0-D3(BJ)": 1.12, "r²SCAN-D4": 0.92, "B2GP-PLYP-D3(BJ)": 1.13, "CCSD(T)": 1.13}], "agreement": {"margin": 0.05, "all methods": {"on_each_member's_sign": {"agree": 3, "disagree": 0}, "on_each_pair's_order": {"agree": 3, "disagree": 0}}, "PBE0-D3(BJ) against ωB97M-V": {"on_each_member's_sign": {"agree": 3, "disagree": 0}, "on_each_pair's_order": {"agree": 3, "disagree": 0}, "mean_difference": -0.133, "mean_absolute_difference_as_percent_of_the_mean_size": 11.0, "mean_absolute_difference_in_changes_between_members_as_percent_of_their_mean_size": 15.1}, "r²SCAN-D4 against ωB97M-V": {"on_each_member's_sign": {"agree": 3, "disagree": 0}, "on_each_pair's_order": {"agree": 3, "disagree": 0}, "mean_difference": -0.31, "mean_absolute_difference_as_percent_of_the_mean_size": 25.5, "mean_absolute_difference_in_changes_between_members_as_percent_of_their_mean_size": 19.4}, "B2GP-PLYP-D3(BJ) against ωB97M-V": {"on_each_member's_sign": {"agree": 3, "disagree": 0}, "on_each_pair's_order": {"agree": 3, "disagree": 0}, "mean_difference": -0.0467, "mean_absolute_difference_as_percent_of_the_mean_size": 4.4, "mean_absolute_difference_in_changes_between_members_as_percent_of_their_mean_size": 10.8}, "CCSD(T) against ωB97M-V": {"on_each_member's_sign": {"agree": 3, "disagree": 0}, "on_each_pair's_order": {"agree": 3, "disagree": 0}, "mean_difference": -0.06, "mean_absolute_difference_as_percent_of_the_mean_size": 4.9, "mean_absolute_difference_in_changes_between_members_as_percent_of_their_mean_size": 4.3}}}]}